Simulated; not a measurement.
{"formula": "Ni2FePdO6", "space_group": "R3", "property": "magnetic ground state among collinear orders", "method": {"name": "r²SCAN+U (U = 2.4 eV on Ni and 2.5 eV on Fe)", "program": "dft", "known_error": "On oxides and halides with a U in our tests, it told rightly whether a magnet has a net moment or is an antiferromagnet in 158 of 184, missed measured ordered moments by 0.3 μB on average, and gave an order to 10 of 11 that really have none. Its competing phases and elements may have used one too. Put on one zero, their energies agreed within 0.13 meV per atom in nine of ten, but about one magnetic run in fifty ended in another state."}, "notes": ["The moments are spins alone, and a site's is that within a sphere whose radius is about 0.4 of its atom's shortest bond.", "A label such as Ni1 counts that element's sites, in the structure's order."], "caution": "Some of these results are doubtful; see the notes after them.", "values": {"magnetic_order": "ferrimagnetic", "kind_of_order_is_decided_in_this_method": false, "net_moment_μB_per_formula_unit": 2.0, "magnetisation_T": 0.23, "site_moments_μB": {"Ni1": -1.47, "Ni2": -1.46, "Fe": 3.92, "Pd": 0.04, "O1": 0.14, "O2": 0.09}, "spin_polarisation_at_fermi_level_percent": -100, "whole_band_gap_of_the_insulating_spin_eV": 1.8, "list_of_orders": [{"order": "spins opposed in all of the Fe–Ni2 pairs at 2.74 Å, all of the Ni1–Ni2 pairs at 2.95 Å, all of the Fe–Ni2 pairs at 3.43 Å, none of the Fe–Ni1 pairs at 3.67 Å and none at 3.73 Å", "energy_meV_per_magnetic_atom": -19.3}, {"order": "spins opposed in none of the Fe–Ni2 pairs at 2.74 Å, all of the Ni1–Ni2 pairs at 2.95 Å, all of the Fe–Ni2 pairs at 3.43 Å, all of the Fe–Ni1 pairs at 3.67 Å and none at 3.73 Å", "energy_meV_per_magnetic_atom": -2.2}, {"order": "parallel spins", "energy_meV_per_magnetic_atom": 0}, {"order": "the ground state's order (spins opposed in all of the Fe–Ni2 pairs at 2.74 Å, none of the Ni1–Ni2 pairs at 2.95 Å, all of the Fe–Ni2 pairs at 3.43 Å, all of the Fe–Ni1 pairs at 3.67 Å and all at 3.73 Å)", "energy_meV_per_magnetic_atom": 3.1}]}, "structure": {"cell": {"a": 5.042, "c": 13.654}, "sites": [["Ni", "3a", 0, 0, 0], ["Ni", "3a", 0, 0, 0.2986], ["Fe", "3a", 0, 0, 0.5023], ["Pd", "3a", 0, 0, 0.8018], ["O", "9b", 0.003, 0.305, 0.3977], ["O", "9b", 0.0286, 0.6658, 0.5649]], "relaxed_in": "r²SCAN+U (U = 2.4 eV on Ni and 2.5 eV on Fe)", "starting_structure": "a calculated one, made by putting other elements into a structure from the Materials Project or the Crystallography Open Database and relaxing it with the learned potential PET-OMat"}, "ground_state": {"method": "r²SCAN+U", "program": "dft", "energy_above_hull_meV_per_atom": 55}, "notes_on_the_results": {"notes": ["By their coarse meshes of k-points, the list's energies can be several meV off.", "The polarisation is averaged over about 0.1 eV, and is negative since it favours the minority spin.", "The magnetic order is undecided, since the lowest states are too close to rank with confidence. One of them has opposed spins and no net moment, and the values are for another. Spins are opposed in all of the Fe–Ni2 pairs at 2.78 Å and in none of the Ni1–Ni2 pairs at 2.95 Å.", "This is the lowest state found from 13 collinear starts. The list's distances and energies, per Ni or Fe atom, are from rougher runs with fewer k-points, on the structure relaxed from parallel spins. With the two compared states relaxed and with the full k-points, this state lies 23 meV per Ni or Fe atom below parallel spins. The order that is lowest in the list ends 3.9 meV per Ni or Fe atom above this one. The list leaves out further states, from +10.8 up.", "This order ends lower than in the list, after a relaxation that shifts atoms by up to 0.08 Å.", "The Fe ions lie on a symmetry axis and, by a rough count from the net moment, may have their d level partly filled, and no run started from a Jahn–Teller distortion that alternates from ion to ion. So r²SCAN+U could have missed a gap that needs such a distortion, or an order of the orbitals or charges.", "The electrons with a U may settle in several states, and this is the lowest that a search found in this cell.", "It is a half-metal, with its gap in the majority spin.", "The crystal comes out as a metal with its U, which suits insulators: a U favours moments, and an order of charges or orbitals that would open a gap can be missed."]}}